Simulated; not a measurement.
{"formula": "Cu2InAlTe4", "space_group": "I-4", "property": "Seebeck coefficient against doping and temperature", "of": {"carriers": "electrons"}, "method": {"name": "Boltzmann equation at a constant relaxation time, on r²SCAN's bands with spin–orbit coupling and without rVV10", "program": "The DFT code and BoltzTraP2 26.3.1", "known_error": "In our tests on 18 doped crystals with gaps under 1 eV in r²SCAN, it missed 76 measured coefficients by 24 μV/K in the median, and nine in ten by under 100."}, "notes": ["BoltzTraP2 interpolated the bands from 246 k-points that symmetry leaves distinct, and misses further points near the edges by about 1 meV.", "Each mass is that of one parabolic band with as many electrons and the same conductivity or Seebeck coefficient. Those are of the electrons alone, and count the undoped crystal's own among them.", "The values without an axis are for grains of all orientations side by side.", "While one sign of carrier conducts, the coefficient depends on how the relaxation time changes with energy, and not on its length. The second set of values has scattering in proportion to the density of states, which in doped crystals missed measurements by more, nearly always falling short, and sometimes had the wrong sign.", "Doping only moves the Fermi level in the static crystal's bands, which is crude at 10²¹ per cm³. Phonon drag and polarons are left out, and whether the crystal can be so doped or so heated isn't calculated.", "The remaining notes are on the crystal's structure and ground state.", "r²SCAN+rVV10 puts Cu's and Ag's filled d levels too high, so such a compound's gap is typically 0.6 to 1.1 eV too narrow, and can close.", "With spin–orbit coupling a gap in r²SCAN+rVV10 is usually too narrow, so it needn't be nearer the real one than the gap without."], "caution": "Some of these results are doubtful; see the notes after them.", "structure": {"cell": {"a": 6.106, "c": 12.182}, "sites": [["Cu", "2a", 0, 0, 0], ["Cu", "2c", 0, 0.5, 0.25], ["In", "2b", 0, 0, 0.5], ["Al", "2d", 0, 0.5, 0.75], ["Te", "8g", 0.2286, 0.2372, 0.1303]], "relaxed_in": "r²SCAN+rVV10", "starting_structure": "a calculated one, made by putting other elements into a structure from the Materials Project or the Crystallography Open Database and relaxing it with the learned potential PET-OMat"}, "values": {"net_doping_per_cm3": [1e+18, 1e+19, 1e+20, 1e+21], "seebeck_coefficient_microvolt_per_K": {"300 K": [-372, -199, -83, -33], "600 K": [-507, -315, -156, -63], "900 K": [-503, -393, -216, -89]}, "seebeck_coefficient_with_scattering_by_density_of_states_microvolt_per_K": {"300 K": [-228, -92, -15, 17], "600 K": [-376, -192, -56, 13], "900 K": [-423, -269, -102, 0]}, "seebeck_coefficient_by_axis_microvolt_per_K": {"a": {"300 K": [-372, -200, -85, -38], "600 K": [-511, -320, -161, -70], "900 K": [-519, -401, -224, -95]}, "c": {"300 K": [-370, -196, -77, -7], "600 K": [-495, -303, -139, -32], "900 K": [-454, -370, -190, -57]}}, "conductivity_over_relaxation_time_1e18_per_ohm_m_s": {"300 K": [0.14, 1.2, 9.3, 46], "600 K": [0.099, 0.96, 8.0, 43], "900 K": [0.087, 0.73, 6.5, 39]}, "conductivity_over_relaxation_time_by_axis_1e18_per_ohm_m_s": {"a": {"300 K": [0.15, 1.4, 10, 57], "600 K": [0.11, 1.1, 9.0, 53], "900 K": [0.099, 0.84, 7.5, 48]}, "c": {"300 K": [0.11, 1.0, 7.2, 23], "600 K": [0.078, 0.75, 5.9, 22], "900 K": [0.065, 0.53, 4.5, 20]}}, "undoped_seebeck_coefficient_microvolt_per_K": {"600 K": -292, "900 K": -161}, "undoped_seebeck_coefficient_with_scattering_by_density_of_states_microvolt_per_K": {"600 K": -522, "900 K": -301}, "undoped_seebeck_coefficient_by_axis_microvolt_per_K": {"a": {"600 K": -337, "900 K": -209}, "c": {"600 K": -179, "900 K": -36}}, "undoped_conductivity_over_relaxation_time_1e18_per_ohm_m_s": {"600 K": 0.0014, "900 K": 0.042}, "undoped_conductivity_over_relaxation_time_by_axis_1e18_per_ohm_m_s": {"a": {"600 K": 0.0015, "900 K": 0.045}, "c": {"600 K": 0.0012, "900 K": 0.035}}, "undoped_carriers_of_each_sign_per_cm3": {"600 K": 9500000000000000.0, "900 K": 3.5e+17}, "fermi_level_above_the_conduction_band_bottom_eV": {"300 K": [-0.03, 0.04, 0.16, 0.39], "600 K": [-0.15, -0.03, 0.12, 0.37], "900 K": [-0.3, -0.13, 0.07, 0.34]}, "conductivity_mass_in_electron_masses": {"300 K": [0.21, 0.23, 0.3, 0.62], "600 K": [0.28, 0.29, 0.35, 0.66], "900 K": [0.38, 0.38, 0.43, 0.72]}, "seebeck_mass_in_electron_masses": {"300 K": [0.39, 0.44, 0.62, 1.1], "600 K": [0.56, 0.57, 0.7, 1.1], "900 K": [0.71, 0.72, 0.79, 1.0]}, "highest_power_factor_over_relaxation_time_1e10_W_per_m_K2_s": {"300 K": 6.4, "600 K": 21, "900 K": 36}, "doping_at_that_power_factor_per_cm3": {"300 K": 1e+20, "600 K": 2e+20, "900 K": 4e+20}, "seebeck_coefficient_at_that_power_factor_microvolt_per_K": {"300 K": -79, "600 K": -114, "900 K": -139}, "with_a_coefficient_of_at_least_100_microvolt_per_K": {"highest_power_factor_over_relaxation_time_1e10_W_per_m_K2_s": {"300 K": 6.2}, "doping_at_that_power_factor_per_cm3": {"300 K": 6e+19}, "seebeck_coefficient_at_that_power_factor_microvolt_per_K": {"300 K": -100}}, "gap_of_these_bands_eV": 0.83}, "ground_state": {"method": "r²SCAN+rVV10", "program": "dft", "energy_above_hull_meV_per_atom": 2, "magnetic_order": "none"}, "notes_on_the_results": {"notes": ["The undoped crystal's own electrons and holes change the coefficient by 10 μV/K or more up to 10¹⁸ per cm³ at 900 K, and the second set's often at heavier doping and lower temperature too. Those values hang on the gap, and on giving electrons and holes the same relaxation time. r²SCAN usually makes a gap too narrow. HSE06 gives these bands a gap of 1.34 eV.", "The bands have a gap of 0.83 eV, against a gap of 1.01 eV without spin–orbit coupling.", "Within 0.3 eV of their bottom, the conduction bands have minima at Γ (one valley), at the zone-boundary point k = (0.5, 0.5, 0) (2 valleys, 0.03 eV higher) and at the zone-boundary point k = (0, 0, 1) (one valley, 0.14 eV higher). Here k is in the reciprocal axes of the conventional cell. Valleys with a barrier of under 15 meV between them count as one.", "The undoped values hang on the gap, and the coefficient above all on the assumption that electrons and holes have the same relaxation time. At 600 K they hold only for a perfect crystal, since a real one's defects can outnumber so few carriers. At 300 K the gap is too wide for the sums to give them.", "The highest power factor is sought among the dopings of 10¹⁷ to 10²¹ per cm³ that give the coefficient the carriers' own sign, and leave the Fermi level within 0.5 eV of the gap. At 300 K its coefficient is under 100 μV/K in size, so the carriers' own conduction of heat would leave a poor thermoelectric."]}, "run_times": {"this_property": ["r²SCAN single point, 2 runs (8 atoms): 8 s (4×4×4 k-mesh) and 15 s (200 k-points) on 4 vCPUs (AMD EPYC).", "r²SCAN single point with band energies, 2 runs (8 atoms, 4×4×4 k-mesh): 12 s (bands at 23 k-points) and 22 s (bands at 62 k-points) on 4 vCPUs (AMD EPYC).", "r²SCAN+SOC single point with band energies, 4 runs (8 atoms, 4×4×4 k-mesh): from 20 s (bands at 34 k-points) to 49 s (bands at 124 k-points) on 16 vCPUs (AMD EPYC), summing to 2.2 min.", "BoltzTraP2, band interpolation and Boltzmann transport (8 atoms, 16 bands, 246 irreducible k-points): 15 s on 4 vCPUs (AMD EPYC).", "BoltzTraP2, band interpolation and search for valleys (8 atoms, 16 bands, 246 irreducible k-points): 10 s on 4 vCPUs (AMD EPYC).", "Together these used 41 vCPU-minutes."]}}